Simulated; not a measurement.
{"fragment": "O", "formula": "O", "covered_by": "(CH3)3CN*, 5 in the cell, or 2.9 a nm²", "face": "Mo(110)", "about": "Part of a network of reactions for the thermal atomic layer deposition of Mo on itself. The slab was cut from the crystal at rev-vdW-DF2's lattice (a = 3.149 Å), and is 6.7 Å thick, with its lowest 50% of atoms held. In rev-vdW-DF2's tests of this slab with Cl, CO and an adatom, a finer k-mesh than the energies' moved an energy of adsorption by up to 0.03 eV (1.5%), a wider cell (where the site was the same) by 0.02 eV (0.8%), and more held layers by 0.02 eV (0.9%), where the percentages are of those energies' mean size. ", "method": "Plane-wave PAW DFT in our DFT code. rev-vdW-DF2 made the structures and vibrations, from starts that learned potentials proposed, and r²SCAN+rVV10, optB88-vdW and RPBE are single points on those structures. optB88-vdW is close kin to rev-vdW-DF2, so their agreement shows little. RPBE has no dispersion, so it binds large fragments too weakly, to the slab and to each other. A star marks what is adsorbed. Energies are electronic, with no zero-point energy unless they say so. PET-MAD ran with D3 dispersion. The slab is Mo100, with its lowest 50 atoms held, in a cell of 1.75 nm² by 25 Å, with a dipole correction. Its k-mesh is 2×2 shifted for structures and 3×3 for energies, which are extrapolated from a Gaussian smearing of 0.2 eV. Each energy had a search for lower electronic states. rev-vdW-DF2's also tested for a magnet, and the other methods have spin only where it found one. In a bond or a structure the slab's atoms are marked (s) and the layer's (l), and z is from the slab's highest atom under the layer alone. Atoms count as bonded within 1.22 times the sum of their covalent radii plus 0.1 Å, and hollows of different stacking aren't told apart. Wavenumbers are with the slab held still, so by the reduced mass the stretch of a bond to one of its atoms is too low, by up to about half where that atom is much the lighter. The layer is held still too, so the stretch of a heavy atom's bond to one of its light atoms can be several times too low. The layer's copies are spectators, and whatever the equation names is added to them. Every structure has that same count, which stay whole on the slab but are arranged anew, and its energy is taken against the layer alone, as its own search arranged it, which needn't be the lowest way. What is added can squeeze the spectators into the rest of a small cell, which can cost more than on a wide face at this coverage. Only a metal atom that is added, bare or in a complex, may bond to spectators, and not if one of its ligands is their like. Any other bond to one counts as another species, and so as another step. Whether such a layer would form, or last at a process's temperature, isn't tested here.", "the_layer_alone_in_rev-vdW-DF2": {"copies_by_their_bonds": {"N to 3 Mo": 5}}, "known_errors": ["Against 9 binding energies of H, O and small molecules on Ru, Rh and Ir, derived from measurements, the mean absolute error was 0.33 eV (29% of the mean size) in rev-vdW-DF2, 0.49 (43%) in r²SCAN+rVV10, 0.33 (29%) in optB88-vdW and 0.29 (25%) in RPBE. In rev-vdW-DF2, all of them were too strong. RPBE's error is mostly that of NH₃ and two alkanes, which it binds too weakly or not at all. In rev-vdW-DF2, 7 differences between them of over 0.2 eV (0.61 on average) were 25% off, and 100% had the right sign. So rev-vdW-DF2 missed our pass mark (0.2 eV and 25%, with differences under 50% off and 85% right in sign). Trends between faces are barely tested. No measured case had a halogen, a precursor or a large ligand, or was on Mo or a compound.", "That check is of clean faces. Among spectators only two values were checked, water's binding among O on Ru and CO's barrier to burning among O on Rh (with 0.44 of a layer, against the measured 0.5), and the mean absolute error was 0.18 eV (20% of the mean size) in rev-vdW-DF2, 0.33 (37%) in r²SCAN+rVV10, 0.18 (21%) in optB88-vdW and 0.27 (30%) in RPBE. These are too few for a pass.", "A lower arrangement may exist. A fragment that is no step's reactant has seldom had such a start.", "Of 161 random states and tops on covered faces, a search twice as long from another seed found one lower by over 0.1 eV for 29 (18%), by 1.12 eV at most, and only a higher one for 25. It found one for 1 of the 2 that had none.", "In 14 random cases with no spin in the narrower cells, VASP's r²SCAN+rVV10 gave the saddles' heights over their two ends within 0.008 eV of this program's on average (1.0% of their mean size), and 0.04 eV at worst."], "search": "The learned potential PET-MAD relaxed 56 starts, and then 32 changes to the lowest. Another learned potential relaxed the lowest again. DFT relaxed 4 of the proposed structures.", "reaction": "H2O(g) → O* + H2(g)", "its_energy_eV": {"covered": {"rev-vdW-DF2": -1.91, "r²SCAN+rVV10": -2.02, "optB88-vdW": -2.02, "RPBE": -1.38, "range": "0.64 eV, 35% of their mean size (0.11 eV without RPBE)", "signs": "agree"}, "clean": {"rev-vdW-DF2": -1.82, "r²SCAN+rVV10": -1.92, "optB88-vdW": -1.91, "RPBE": -1.41}}, "rise_from_the_clean_face_eV": {"rev-vdW-DF2": -0.09, "r²SCAN+rVV10": -0.1, "optB88-vdW": -0.11, "RPBE": 0.02, "range": "0.13 eV, of values near zero (0.02 eV without RPBE)", "signs": "too near zero to tell"}, "in_rev-vdW-DF2": {"bonded": "O to 3 Mo", "bonded_on_the_clean_face": "O to 3 Mo", "bonds_to_the_slab_Å": {"O1–Mo(s)": [2.05, 2.05, 2.06]}, "bader_charge_e": -1.1, "work_function_eV": {"the_layer_alone": 3.5, "with_it": 3.53}, "wavenumbers_cm-1": "312 357 488", "to_the_nearest_spectators_Å": ["O1–H(l) 2.65", "O1–H(l) 2.81", "O1–H(l) 2.92"], "structure_Å": "O1 0.00 0.00 1.13; Mo(s) -1.42 -0.94 -0.01; Mo(s) 1.35 -0.93 -0.12; Mo(s) 0.30 1.67 -0.03; H(l) -1.58 1.28 2.82; H(l) 0.73 -2.08 2.86; H(l) 2.35 -0.15 2.85"}, "notes": ["Some of the clean face's values are from a cell of another width."], "run_times": ["a search for a fragment's layers with the learned potential PET-MAD (226 atoms): 4,236 s on 16 vCPUs (AMD EPYC).", "anneals by molecular dynamics, and relaxations with a learned potential, and not DFT (170 atoms): 142 s on one shared H100.", "relaxations with a learned potential, and not DFT, 2 runs (170 to 171 atoms): 2 s each on one shared H100.", "rev-vdW-DF2 relaxation of a slab in our DFT code, 8 runs (170 to 171 atoms): 266 to 1,013 s each on 16 vCPUs (AMD EPYC, Intel Xeon).", "a run of our DFT code that needed more memory, 2 runs (170 to 171 atoms): 295 to 297 s each on 16 vCPUs (AMD EPYC).", "rev-vdW-DF2 single point on a slab in our DFT code, with a search for lower electronic states, 2 runs (170 to 171 atoms): 303 to 321 s each on 32 vCPUs (AMD EPYC).", "a search for a fragment's poses with the learned potential PET-MAD (101 atoms): 49 s on 16 vCPUs (AMD EPYC).", "a search for a fragment's poses among spectators with the learned potential PET-MAD (171 atoms): 1,879 s on 16 vCPUs (Intel Xeon).", "r²SCAN+rVV10 single point on a slab in our DFT code, with a search for lower electronic states, 2 runs (170 to 171 atoms): 345 to 983 s each on 16 vCPUs (AMD EPYC, Intel Xeon).", "optB88-vdW single point on a slab in our DFT code, with a search for lower electronic states, 2 runs (170 to 171 atoms): 108 to 480 s each on 16 vCPUs (AMD EPYC, Intel Xeon).", "RPBE single point on a slab in our DFT code, with a search for lower electronic states, 2 runs (170 to 171 atoms): 89 to 95 s each on 16 vCPUs (AMD EPYC).", "rev-vdW-DF2 single point on a slab in our DFT code, with a search for lower electronic states (170 atoms): 82 s on 16 vCPUs (AMD EPYC).", "rev-vdW-DF2 force constants of an adsorbate by finite differences in our DFT code (171 atoms): 199 s on 16 vCPUs (AMD EPYC)."]}